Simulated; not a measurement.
{"step": "CCCHCHCCC* → CCHCHCC* + C2*", "face": "Ru(0001)", "about": "Part of a network of reactions for the thermal atomic layer deposition of Ru on itself. The slab was cut from the crystal at rev-vdW-DF2's lattice (a = 2.711, c = 4.276 Å), and is 6.4 Å thick, with its lowest 50% of atoms held. In rev-vdW-DF2's tests of this slab with Cl, CO and an adatom, a finer k-mesh than the energies' moved an energy of adsorption by up to 0.01 eV (0.5%), a wider cell (where the site was the same) by 0.01 eV (0.6%), and more held layers by 0.07 eV (3.3%), where the percentages are of those energies' mean size.", "method": "Plane-wave PAW DFT in our DFT code. rev-vdW-DF2 made the structures and vibrations, from starts that learned potentials proposed, and r²SCAN+rVV10, optB88-vdW and RPBE are single points on those structures. optB88-vdW is close kin to rev-vdW-DF2, so their agreement shows little, and RPBE has no dispersion, so it binds large fragments too weakly. A star marks what is adsorbed. Each fragment is alone in its cell on a clean face, where a film that grows is crowded and rough. Energies are electronic, with no zero-point energy unless they say so. The slab is Ru64, with its lowest 32 atoms held, in a cell of 1.02 nm² by 22.5 Å, with a dipole correction. Its k-mesh is 2×2 shifted for structures and 3×3 shifted for energies, which are extrapolated from a Gaussian smearing of 0.2 eV. Each energy had a search for lower electronic states. rev-vdW-DF2's also tested for a magnet, and the other methods have spin only where it found one. Wavenumbers are with the slab held still, so by the reduced mass the stretch of a bond to one of its atoms is too low, by up to about half where that atom is much the lighter. Reactants and products are each at their lowest found, and apart, from runs that aren't among those timed here. Atoms count as bonded within 1.22 times the sum of their covalent radii plus 0.1 Å, and hollows of different stacking aren't told apart.", "search": "The learned potential PET-MAD began 18 scans and 40 guesses with the bonds half made, and refined the lowest, which it also tried at 24 other places. Another learned potential climbed from 32 copies of the lowest tops. DFT tried 2 of the lowest paths, and a lower one may exist. Moves between sites and conformers are taken to be faster than the step. One calculator jumped between all these structures, which is the likely cause of any warning on its trajectory's energy.", "known_errors": ["Against 15 barriers of small molecules on Ru, Rh, Ir and NiAl, derived from measurements (three are those of functionals that match molecular beams, one of them RPBE), the mean absolute error was 0.41 eV (46% of the mean size) in rev-vdW-DF2, 0.50 (55%) in r²SCAN+rVV10, 0.35 (39%) in optB88-vdW and 0.16 (18%) in RPBE. On average rev-vdW-DF2 put the 7 from the gas 0.56 eV (77%) too low, the 5 splittings on the surface 0.29 eV (31%) too low and the 3 recombinations 0.28 eV (22%) too high. In rev-vdW-DF2, 29 differences between them of over 0.2 eV (0.87 on average) were 58% off, and 86% had the right sign. So rev-vdW-DF2 missed our pass mark (0.2 eV and 25%, with differences under 50% off and 85% right in sign). RPBE met it. Trends between faces are barely tested. No measured case had a halogen, a precursor or a large ligand, or was on Mo or a silicide.", "A random 162 steps were searched again on PET-MAD alone, about three times as hard and from another seed. In rev-vdW-DF2 its top was over 0.1 eV lower (about 14% of a typical barrier) in 24, and that much higher in 11. Only 10 of the lower ones were converged saddles that lead to the products, and those were at most 0.5 eV lower.", "As a test of the program alone, VASP made r²SCAN+rVV10 single points on the same structures for 1099 steps of smaller fragments without spin. Its barriers differed from our DFT code's by a mean 0.004 eV (0.6% of their mean size), and by at most 0.03."], "outcome": "The top is a saddle that was converged on DFT's forces, with a negative curvature along its mode. DFT relaxations from its two sides gave the structures before and after it. Those could stop at 0.05 eV/Å, so either may be a shelf and no true minimum.", "top_above_the_reactants_eV": {"rev-vdW-DF2": 1.16, "r²SCAN+rVV10": 1.25, "optB88-vdW": 1.18, "RPBE": 1.05, "range": "0.20 eV, 17% of their mean size (0.09 eV without RPBE)"}, "reaction_energy_eV": {"rev-vdW-DF2": -0.08, "r²SCAN+rVV10": -0.19, "optB88-vdW": -0.05, "RPBE": -0.09, "range": "0.14 eV, 137% of their mean size (0.14 eV without RPBE)", "signs": "agree"}, "rates": {"about": "By transition-state theory, at kT/h over the highest in free energy of the top and the two sides, with no tunnelling, diffusion or count of equivalent paths. Where two fragments meet, a constant is per site, and is to be multiplied by both coverages. The adsorbate's atoms vibrate harmonically on a rigid slab, with imaginary modes and those under 50 cm⁻¹ raised to that, which understates the entropy of what is loosely bound.", "°C": [200, 300, 400], "forward": {"rev-vdW-DF2_zero_point_change_to_the_top_eV": -0.08, "rev-vdW-DF2_prefactor_over_the_top_at_300_°C_per_s": "6.3e+12", "log10_rate_constant_per_s": {"rev-vdW-DF2": [1.2, 3.3, 4.7], "r²SCAN+rVV10": [0.4, 2.6, 4.1], "optB88-vdW": [1.1, 3.2, 4.6], "RPBE": [2.4, 4.3, 5.6], "range": [2.0, 1.7, 1.5], "range_without_RPBE": [0.8, 0.7, 0.6]}}, "backward": {"rev-vdW-DF2_zero_point_change_to_the_top_eV": -0.05, "rev-vdW-DF2_prefactor_over_the_top_at_300_°C_per_s": "1.1e+13", "log10_rate_constant_per_s": {"rev-vdW-DF2": [0.3, 2.6, 4.1], "r²SCAN+rVV10": [-1.8, 0.8, 2.7], "optB88-vdW": [0.4, 2.6, 4.2], "RPBE": [1.3, 3.4, 4.9], "range": [3.1, 2.6, 2.2], "range_without_RPBE": [2.2, 1.8, 1.5]}}}, "in_rev-vdW-DF2": {"apart": {"CCCHCHCCC*": "C to 3 Ru (×4); C to 2 Ru; C to 1 Ru (×2)", "C2*": "C to 3 Ru (×2)", "CCHCHCC*": "C to 3 Ru (×2); C to 2 Ru; C to 1 Ru (×2)"}, "along_the_path": {"before": {"eV_against_the_top_on_the_structures_mesh": -0.74, "parting_C2–C3_Å": 1.4, "bonded": "C to 3 Ru (×3); C to 2 Ru (×2)"}, "top": {"eV_against_the_top_on_the_structures_mesh": 0.0, "parting_C2–C3_Å": 1.99, "bonded": "C to 3 Ru (×5)"}, "after": {"eV_against_the_top_on_the_structures_mesh": -0.08, "parting_C2–C3_Å": 2.35, "bonded": "C to 3 Ru (×5)"}}, "at_the_top": {"bonds_to_the_slab_Å": {"C1–Ru(s)": [2.02, 2.12, 2.12], "C2–Ru(s)": [2.08, 2.16, 2.18], "C3–Ru(s)": [2.0, 2.12, 2.18], "C8–Ru(s)": [2.2, 2.27, 2.31], "C9–Ru(s)": [2.05, 2.06, 2.06]}, "own_bonds_Å": {"C1–C2": 1.38, "C3–C4": 1.45, "C4–H5": 1.09, "C4–C6": 1.38, "C6–H7": 1.09, "C6–C8": 1.46, "C8–C9": 1.42}, "bader_charge_e": -1.92, "bader_charges_e": {"C1": -0.46, "C2": -0.39, "C3": -0.4, "C4": 0.01, "H5": 0.06, "C6": 0.02, "H7": 0.06, "C8": -0.3, "C9": -0.52}, "work_function_eV": {"clean": 5.3, "with_it": 4.94}, "d_band_centre_of_the_bonded_atoms_when_clean_eV": -1.46, "largest_move_of_a_slab_atom_Å": 0.24, "wavenumbers_cm-1": "257i 117 219 253 330 349 356 364 406 412 426 468 495 499 563 699 731 881 897 1065 1125 1208 1237 1338 1429 3051 3069", "structure_Å": "C1 0.00 0.00 1.38; C2 -0.01 -1.38 1.49; C3 1.73 -2.35 1.45; C4 2.28 -2.64 2.76; H5 1.77 -2.30 3.67; C6 3.46 -3.35 2.85; H7 3.90 -3.57 3.82; C8 4.13 -3.80 1.64; C9 5.31 -4.51 1.29; Ru(s) -1.46 -0.72 0.03; Ru(s) 1.55 -0.72 0.12; Ru(s) 0.03 1.59 0.12; Ru(s) 0.05 -3.03 0.24; Ru(s) 2.85 -3.10 -0.02; Ru(s) 3.98 -5.45 0.03; Ru(s) 5.45 -2.90 0.02; Ru(s) 6.76 -5.38 0.14"}}, "run_times": ["a search for a fragment's poses with the learned potential PET-MAD (73 atoms): 791 s on 16 vCPUs (AMD EPYC).", "a search for a step's saddles with the learned potential PET-MAD (73 atoms): 808 s on 16 vCPUs (AMD EPYC).", "rev-vdW-DF2 search for a saddle and its ends in our DFT code, with the learned potential PET-MAD choosing the steps (73 atoms): 507 s on 16 vCPUs (AMD EPYC).", "rev-vdW-DF2 relaxation of a slab in our DFT code (64 atoms): 29 s on 16 vCPUs (AMD EPYC).", "rev-vdW-DF2 single point on a slab in our DFT code, with a search for lower electronic states, 3 runs (64 to 73 atoms): 16 to 355 s each on 16 vCPUs (AMD EPYC).", "r²SCAN+rVV10 single point on a slab in our DFT code, with a search for lower electronic states, 2 runs (64 to 73 atoms): 130 to 222 s each on 16 vCPUs (AMD EPYC).", "optB88-vdW single point on a slab in our DFT code, with a search for lower electronic states, 2 runs (64 to 73 atoms): 32 to 73 s each on 16 vCPUs (AMD EPYC).", "RPBE single point on a slab in our DFT code, with a search for lower electronic states, 2 runs (64 to 73 atoms): 24 to 46 s each on 16 vCPUs (AMD EPYC).", "searches for saddles and their ends with a learned potential, and not DFT (73 atoms): 18 s on one shared H100.", "rev-vdW-DF2 force constants of an adsorbate by finite differences in our DFT code, 2 runs (73 atoms): 460 to 478 s each on 16 vCPUs (AMD EPYC)."]}